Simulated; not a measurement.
{"formula": "PdBe", "space_group": "Pm-3m", "property": "plasma frequency and Fermi velocity", "method": {"name": "r²SCAN", "program": "The DFT code and BoltzTraP2 26.3.1", "known_error": "In our tests on 28 metals, its plasma frequencies missed the measured ones by 13% in the median and were mostly too high, most of all in the magnets Fe and FeSn, at 1.7 and 2.6 times the measured."}, "notes": ["BoltzTraP2 interpolated the bands from 330 irreducible k-points. The sums over the Fermi surface are at 300 K, without spin–orbit coupling. The plasma frequency is Drude's, unscreened. All electrons are taken to have one mean free path λ, which isn't calculated. Correlations that make electrons heavier are left out."], "structure": {"cell": {"a": 2.812}, "sites": [["Pd", "1a", 0, 0, 0], ["Be", "1b", 0.5, 0.5, 0.5]], "relaxed_in": "r²SCAN", "starting_structure": "a measured one from the Crystallography Open Database"}, "values": {"plasma_frequency_eV": 7.35, "rms_fermi_velocity_1e5_m_per_s": 6.76, "resistivity_times_mean_free_path_1e-16_ohm_m2": 7.88}, "ground_state": {"method": "r²SCAN", "program": "dft", "energy_above_hull_meV_per_atom": 0, "magnetic_order": "none"}, "run_times": {"this_property": ["r²SCAN single point with band energies, 3 runs (2 atoms, 2,048 k-points): from 3 s (bands at 320 k-points) to 5 s (bands at 330 k-points) on 4 vCPUs (AMD EPYC), summing to 13 s.", "BoltzTraP2, band interpolation and Boltzmann transport, 2 runs (2 atoms, 2 bands): 7 s (330 irreducible k-points) and 9 s (140 irreducible k-points) on 4 vCPUs (AMD EPYC).", "Together these used 1.9 vCPU-minutes."]}}